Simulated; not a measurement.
{"formula": "Tl4CrI6", "space_group": "Cccm", "property": "refractive index and optical absorption", "method": {"name": "r²SCAN+U+rVV10 by independent particles, moved to HSE06's gap, without excitons, local fields, phonons or spin–orbit coupling", "program": "dft", "known_error": "We have no test on magnets, and in our tests on 54 other crystals with direct gaps over 1.2 eV, it missed the refractive index measured below the gap by 3% on average."}, "notes": ["The onsets share the error of HSE06's gap. In our tests on 44 magnetic insulators of 3d metals, HSE06 missed the measured gap, mostly an edge of absorption, by 0.7 eV on average, and was usually too wide.", "The remaining notes are on the crystal's structure and ground state.", "In our tests on five chlorides and bromides, the gap in r²SCAN with a U was up to 1.5 eV too narrow.", "r²SCAN+U+rVV10 can choose the wrong magnetic order, or give one to a crystal that really has none."], "caution": "Some of these results are doubtful; see the notes after them.", "values": {"refractive_index_at_long_wavelengths": 2.34, "electronic_permittivity": 5.47, "refractive_index_at_589_nm": 2.46, "refractive_index_at_589_nm_by_polarisation": {"along a": 2.48, "along b": 2.43, "along c": 2.46}, "birefringence_at_long_wavelengths": 0.042, "birefringence_at_589_nm": 0.054, "abbe_number": null, "onset_of_direct_absorption_at_1_per_μm_eV": 3.28, "onset_above_band_gap_eV": 0.81, "onset_of_direct_absorption_at_10_per_μm_eV": 4.37, "direct_absorption_at_589_nm_per_μm": 0, "efficiency_of_an_ideal_solar_cell_0.5_μm_thick_by_direct_absorption_percent": 3.1}, "structure": {"cell": {"a": 12.61, "b": 13.066, "c": 9.657}, "sites": [["Tl", "8g", 0.1475, 0, 0.25], ["Tl", "8h", 0, 0.3609, 0.25], ["Cr", "4e", 0.25, 0.25, 0], ["I", "8k", 0.25, 0.25, 0.2844], ["I", "8l", 0.0375, 0.1741, 0], ["I", "8l", 0.1651, 0.4836, 0]], "relaxed_in": "r²SCAN+U+rVV10 (U = 1 eV on Cr)", "starting_structure": "a measured one from the Crystallography Open Database"}, "ground_state": {"method": "r²SCAN+U+rVV10", "program": "dft", "energy_above_hull_meV_per_atom": 0, "magnetic_order": "antiferromagnetic"}, "notes_on_the_results": {"notes": ["Every transition is moved up by 1.24 eV, which makes the least direct gap 2.47 eV, as in HSE06. That is also its band gap.", "The transition across r²SCAN+U+rVV10's least direct gap is forbidden or nearly so: its Kane energy 2|p|²/m is under 0.01 eV. The first transition at that point whose mean Kane energy is 1 eV or more lies 1.49 eV higher.", "Direct absorption that is under 1 per μm, but can still matter in a thick piece, begins at the least direct gap of 2.47 eV.", "Some polarisation reaches 1 per μm at 2.59 eV, but from 2.70 to 3.25 eV none does, and only at 3.34 eV do they all. By axis, it is first reached at 3.26 eV along a, 3.33 eV along b and 3.29 eV along c. In between, the strongest absorption falls back to 0.00 per μm, at 2.89 eV.", "Up to 9 eV, the mean ε₂, smoothed by 0.1 eV, has a peak of 11 at 5.6 eV.", "The mean index rises by 0.1087 from 656 to 486 nm, for an Abbe number of 13.4, which doesn't count, since the crystal absorbs at or near those wavelengths.", "Sunlight (AM1.5G) offers 6.6 mA/cm² above the band gap of 2.47 eV, of which a film 500 nm thick on a mirror, with no reflection at its front, absorbs 1.6. With only the radiative loss of a perfect absorber with that gap, a film's efficiency would be 3.1%. That is as uncertain as the absorption near the edge.", "The shift exceeds the gap that it corrects, so the strength of the absorption near the edge is uncertain. Where that absorption is strong, the index is uncertain too, even at long wavelengths. In a magnet one shift for all transitions is crude, and those within an ion's own shell, which colour many such crystals, are missing. If p, d or f levels of Tl and I form a band edge, spin–orbit coupling mixes them, which can brighten a weak or forbidden transition, though not one that parity forbids, and can shrink the spread between polarisations.", "The order of its spins splits polarisations that the given structure makes alike, so the spread of the onsets is unsure, and the birefringence may owe something to that order.", "A weaker band lies below the main absorption, and the onset at 1 per μm may be either's.", "The remaining notes are on the crystal's structure and ground state.", "The spins lie 7.9 Å or more apart and hardly couple, so they would be paramagnetic at all but the lowest temperatures."]}, "run_times": {"this_property": ["HSE06 single point with band energies (44 atoms, 3 k-points, bands at 3 k-points, spin-polarised): 2.1 min on 32 vCPUs (AMD EPYC).", "r²SCAN+U+rVV10 single point with independent-particle optics (44 atoms, 32 k-points, 8-point k-mesh for the optics, 624 bands, k·p interpolation between the k-points, spin-polarised): 5.4 min on 16 vCPUs (AMD EPYC).", "r²SCAN+U+rVV10 single point with independent-particle optics (44 atoms, 32 k-points, 1 k-point for the optics, 94 empty bands, spin-polarised): 19 min on 16 vCPUs (AMD EPYC).", "Together these used 7.6 vCPU-hours."]}}